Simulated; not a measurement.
{"material": "amorphous SiO₂/largely crystalline HfO₂ with an oxide layer of 75% Ce and 25% Sr", "family": "dipole layers between amorphous silica and largely crystalline hafnia", "design": {"dopant": "Sr", "codopant": "Ce", "share": 75}, "added_cations_1e14_per_cm2": {"Ce": 5.44, "Sr": 1.81}, "method": "Learned potentials made this structure. NEP89 quenched the two films, and PET-MAD relaxed them, and then, with every mass set to 25 u, melted the middle of the stack at 5000 K, held it at 3200 K for 4.5 ps, cooled it to 1400 K in 9 ps and then to 100 K, and relaxed it. r²SCAN at 500 eV (PAW, Γ point, dipole correction) then relaxed it for up to 12 steps, towards 0.12 eV/Å. Atoms tagged 0 stayed where the potentials put them, and those tagged 2 moved as one body. The undoped stacks' and crystalline oxides' values were calculated beforehand in the DFT code, with the same PAW files. A threshold shift is the vacuum step of a blank, which is the same stack with a layer of HfO₂, less this stack's.", "check_against_measurements": "This method missed its check: for six elements, differences between mean shifts were 0.32 V off, where 0.25 was allowed and predicting no change gives 0.44. That supports a large change's direction, and not its size. The other quantities are unchecked. No measured shift was compared for Ce. Measured with Sr alone, in other stacks: the most negative of five caps of unknown dose (Kirsch et al., Applied Physics Letters, 2008), whose shifts were 0.25 to 0.6 V in size (Sivasubramani et al., VLSI Symposium 2007).", "limits": "There is no silicon channel, gate metal or fixed charge, and the layer was put at the interface by hand. The potentials have no explicit long-range electrostatics. PET-MAD's energies favour large dipoles more than r²SCAN's do, so it probably exaggerates differences between layers. The slab's free faces can set its gap. The melt's height is fixed by an assumed volume for each oxide, which the added thickness mostly repeats.", "note": "This is one small glass. Its step scatters from glass to glass by 0.6 to 1.2 V, depending on the layer, so only the mean of many is a prediction. A state's shares are as the DFT code divides it among the atoms, and another division would give other shares.", "zero_of_the_shifts": "The blank only adds HfO₂ to HfO₂, which should shift nothing, yet its vacuum step lies 0.26 ± 0.05 V from that of the stack with no layer, for an unknown cause. So the zero of these shifts is unsure by about that much, and those from the blank were mostly more negative than the measured ones.", "threshold_shift_of_all_cells_V": {"mean": -0.599, "standard_error": 0.063, "cells": 122, "mean_from_the_stack_with_no_layer": -0.347}, "r2SCAN": {"vacuum_step_hafnia_less_silica_eV": -0.815, "slab_gap_eV": 1.075, "highest_filled_state_shares": {"O": 0.94, "Si": 0.0, "Hf": 0.04, "Ce": 0.01, "Sr": 0.01}, "lowest_empty_state_shares": {"O": 0.03, "Si": 0.0, "Hf": 0.0, "Ce": 0.97, "Sr": 0.0}, "threshold_shift_V": -0.613, "largest_force_left_eV_per_angstrom": 0.094, "dopants": {"Ce": {"effective_coordination_number": 5.2, "oxygen_bond_angstrom": 2.245, "share_of_its_oxygens_on_Si": 0.43, "share_of_its_oxygens_on_Hf": 0.53}, "Sr": {"effective_coordination_number": 5.33, "oxygen_bond_angstrom": 2.544, "share_of_its_oxygens_on_Si": 0.64, "share_of_its_oxygens_on_Hf": 0.55}}, "Si_O_Si_bridges": 39, "oxygens_on_one_Si": 18, "O_O_bonds": 0}, "structure_from_the_learned_potentials": {"cell_angstrom": [10.5, 10.5, 30.0], "elements": "O Si Si Si O O O Si O O O Si Si O Si O Si Si Si O Si O O Si O O O Si Si O O O O O Si O O Si O O Si O O O O Si O O Si O O O O Si O Si O O O Si Si O O Si O O O O O O O O O O O O O O O Hf O O O Hf O O O Hf O O Hf O Hf O O O O Hf O O O Hf O O Hf O O Hf Hf Hf O O O Hf O Hf O O O O O Hf Hf Hf Hf O O O Hf Hf O O Hf O O O Hf Hf Hf O Hf O O O O O Ce O O O Ce Ce Sr O O Ce O O O Ce Ce Sr O O O O", "tags": "0011110000011011100100011010011000111010011111001101010011111000110111101221211111121212122121112112222112212112212122121212211112221222112122211111111111111111111111", "positions_angstrom": [[3.377, 3.662, 6.169], [4.443, 4.417, 7.153], [7.382, 6.863, 9.124], [6.08, 3.39, 17.104], [7.82, 6.842, 13.354], [3.753, 5.68, 10.77], [4.053, 10.207, 8.618], [3.452, 9.07, 7.615], [10.32, 10.194, 5.982], [0.429, 7.787, 7.266], [9.6, 4.135, 7.48], [4.034, 7.101, 11.577], [4.617, 9.89, 10.157], [0.727, 4.237, 5.525], [6.16, 3.316, 12.171], [1.005, 6.22, 14.253], [2.608, 6.617, 14.296], [1.226, 7.245, 8.614], [0.24, 4.218, 8.599], [5.088, 2.642, 13.185], [5.361, 7.169, 7.097], [0.87, 9.965, 8.437], [9.397, 2.346, 5.492], [10.337, 8.077, 11.437], [0.971, 1.19, 10.264], [4.699, 8.564, 6.711], [9.741, 1.39, 13.63], [9.644, 3.925, 5.893], [10.428, 0.563, 9.112], [2.993, 7.214, 12.818], [8.983, 0.201, 9.797], [4.219, 6.012, 7.03], [7.773, 5.666, 8.125], [6.551, 6.678, 6.105], [2.428, 1.517, 11.11], [5.486, 3.636, 10.742], [10.185, 3.711, 10.029], [0.819, 9.331, 6.937], [3.543, 5.314, 14.603], [2.749, 7.837, 8.452], [1.814, 3.294, 6.372], [8.782, 8.716, 11.369], [9.261, 5.641, 18.53], [6.671, 3.231, 15.598], [6.536, 4.819, 12.75], [0.246, 5.437, 13.047], [6.019, 4.172, 6.76], [0.948, 5.666, 8.71], [7.974, 9.443, 10.143], [6.337, 9.872, 10.307], [9.992, 1.498, 7.859], [8.162, 8.294, 8.992], [1.41, 1.772, 5.961], [4.024, 4.128, 10.261], [2.364, 9.515, 6.486], [7.235, 5.285, 6.615], [5.523, 7.126, 12.166], [2.91, 3.048, 10.749], [0.575, 7.932, 9.977], [7.619, 8.968, 15.554], [6.911, 6.324, 12.162], [4.112, 3.984, 8.677], [5.928, 7.349, 8.625], [10.37, 1.303, 6.278], [7.45, 6.284, 10.628], [8.786, 9.472, 14.515], [1.483, 3.366, 7.97], [2.746, 7.584, 15.583], [4.017, 8.478, 10.701], [6.246, 9.71, 15.198], [1.24, 4.188, 12.691], [8.346, 4.826, 5.499], [9.166, 4.498, 15.785], [3.415, 5.344, 22.691], [10.414, 0.093, 22.688], [8.804, 1.14, 20.876], [6.914, 7.872, 22.501], [6.66, 4.814, 17.688], [1.893, 1.556, 12.631], [3.444, 7.461, 20.246], [5.285, 6.825, 20.917], [4.914, 1.449, 20.831], [8.78, 8.841, 20.237], [10.415, 3.87, 24.076], [0.12, 0.709, 18.902], [8.663, 2.576, 24.448], [1.467, 1.102, 20.926], [1.664, 1.207, 22.97], [6.763, 10.428, 19.616], [5.164, 7.829, 24.456], [3.415, 3.869, 24.073], [2.062, 9.175, 20.531], [5.166, 1.206, 22.97], [0.4, 8.602, 18.728], [1.009, 3.897, 20.53], [8.408, 3.413, 19.826], [3.413, 2.618, 22.487], [10.26, 2.402, 20.029], [2.775, 1.658, 15.422], [1.668, 5.017, 24.507], [3.414, 0.091, 22.685], [8.665, 6.462, 22.988], [1.664, 2.576, 24.441], [6.983, 7.271, 19.017], [0.079, 9.798, 20.361], [8.665, 10.273, 24.504], [10.415, 5.346, 22.695], [6.683, 8.597, 20.477], [10.414, 9.126, 24.083], [3.218, 0.249, 20.034], [8.724, 6.044, 20.911], [5.165, 2.575, 24.442], [10.407, 2.622, 22.489], [0.06, 10.16, 14.093], [5.165, 5.016, 24.506], [1.657, 8.503, 17.098], [10.406, 7.873, 22.502], [8.662, 7.83, 24.463], [3.074, 2.264, 19.141], [6.913, 2.62, 22.488], [0.136, 7.164, 16.674], [8.664, 1.209, 22.973], [6.912, 1.877, 20.088], [5.167, 6.458, 22.984], [6.916, 3.868, 24.076], [2.845, 10.362, 18.038], [0.945, 10.042, 15.9], [6.396, 2.092, 18.064], [0.121, 4.944, 17.024], [3.415, 9.125, 24.08], [6.917, 5.345, 22.693], [1.666, 10.272, 24.501], [0.184, 5.597, 20.177], [5.164, 10.271, 24.502], [1.662, 7.83, 24.455], [8.666, 5.018, 24.508], [7.323, 5.187, 19.617], [3.853, 3.47, 20.478], [6.915, 9.124, 24.082], [1.676, 6.622, 20.932], [1.665, 6.459, 22.984], [6.916, 0.091, 22.688], [3.412, 7.869, 22.499], [4.459, 3.604, 16.982], [0.088, 3.112, 18.06], [3.228, 7.583, 18.208], [8.923, 7.891, 18.023], [1.389, 5.626, 18.446], [3.763, 0.56, 10.936], [4.628, 9.197, 20.067], [1.658, 1.702, 17.26], [3.011, 3.168, 14.105], [5.523, 10.227, 17.504], [10.375, 6.548, 11.938], [0.554, 9.074, 12.499], [3.356, 5.401, 17.406], [7.557, 2.498, 12.097], [5.832, 3.81, 20.222], [7.661, 7.375, 15.945], [9.932, 2.789, 11.99], [7.607, 5.33, 14.95], [7.178, 1.255, 14.207], [1.791, 4.03, 16.262], [8.024, 9.591, 17.035], [3.681, 5.243, 19.558], [9.363, 4.578, 13.219]]}, "structure_after_r2SCAN": {"cell_angstrom": [10.5, 10.5, 30.0], "elements": "O Si Si Si O O O Si O O O Si Si O Si O Si Si Si O Si O O Si O O O Si Si O O O O O Si O O Si O O Si O O O O Si O O Si O O O O Si O Si O O O Si Si O O Si O O O O O O O O O O O O O O O Hf O O O Hf O O O Hf O O Hf O Hf O O O O Hf O O O Hf O O Hf O O Hf Hf Hf O O O Hf O Hf O O O O O Hf Hf Hf Hf O O O Hf Hf O O Hf O O O Hf Hf Hf O Hf O O O O O Ce O O O Ce Ce Sr O O Ce O O O Ce Ce Sr O O O O", "tags": "0011110000011011100100011010011000111010011111001101010011111000110111101221211111121212122121112112222112212112212122121212211112221222112122211111111111111111111111", "positions_angstrom": [[3.377, 3.662, 6.169], [4.443, 4.417, 7.153], [7.39, 6.871, 9.116], [6.522, 3.358, 17.003], [7.876, 6.881, 13.325], [3.779, 5.631, 10.764], [4.053, 10.207, 8.618], [3.452, 9.07, 7.615], [10.32, 10.194, 5.982], [0.429, 7.787, 7.266], [9.6, 4.135, 7.48], [4.087, 7.07, 11.522], [4.661, 9.86, 10.133], [0.727, 4.237, 5.525], [6.29, 3.311, 12.137], [1.238, 6.072, 14.23], [2.826, 6.532, 14.161], [1.226, 7.245, 8.614], [0.24, 4.218, 8.599], [5.261, 2.592, 13.161], [5.361, 7.169, 7.097], [0.87, 9.965, 8.437], [9.397, 2.346, 5.492], [10.4, 8.134, 11.423], [0.999, 1.203, 10.245], [4.699, 8.564, 6.711], [9.896, 1.458, 13.642], [9.644, 3.925, 5.893], [10.428, 0.563, 9.112], [3.012, 7.281, 12.722], [8.997, 0.209, 9.807], [4.219, 6.012, 7.03], [7.773, 5.666, 8.125], [6.551, 6.678, 6.105], [2.458, 1.435, 11.109], [5.552, 3.625, 10.732], [10.171, 3.706, 10.008], [0.819, 9.331, 6.937], [3.83, 5.252, 14.17], [2.749, 7.837, 8.452], [1.814, 3.294, 6.372], [8.832, 8.729, 11.366], [9.76, 5.639, 18.393], [7.092, 3.177, 15.491], [6.681, 4.793, 12.731], [0.391, 5.433, 12.989], [6.019, 4.172, 6.76], [0.948, 5.666, 8.71], [8.006, 9.434, 10.14], [6.372, 9.869, 10.296], [9.992, 1.498, 7.859], [8.177, 8.298, 8.978], [1.41, 1.772, 5.961], [4.073, 4.083, 10.268], [2.364, 9.515, 6.486], [7.235, 5.285, 6.615], [5.547, 7.065, 12.174], [2.998, 2.97, 10.816], [0.56, 7.925, 9.949], [8.126, 8.934, 15.424], [6.962, 6.316, 12.163], [4.112, 3.984, 8.677], [5.928, 7.349, 8.625], [10.37, 1.303, 6.278], [7.481, 6.299, 10.62], [9.285, 9.448, 14.393], [1.483, 3.366, 7.97], [3.13, 7.368, 15.506], [4.107, 8.422, 10.624], [6.697, 9.591, 15.102], [1.306, 4.159, 12.544], [8.346, 4.826, 5.499], [9.581, 4.516, 15.693], [3.949, 5.341, 22.555], [10.948, 0.09, 22.552], [9.353, 1.129, 20.741], [7.447, 7.868, 22.365], [7.143, 4.782, 17.549], [1.899, 1.391, 12.633], [3.973, 7.47, 20.122], [5.816, 6.813, 20.777], [5.444, 1.445, 20.698], [9.311, 8.831, 20.144], [10.949, 3.867, 23.94], [0.655, 0.714, 18.762], [9.197, 2.574, 24.312], [1.975, 1.113, 20.783], [2.198, 1.204, 22.834], [7.313, 10.42, 19.493], [5.697, 7.826, 24.32], [3.949, 3.866, 23.937], [2.593, 9.186, 20.429], [5.7, 1.203, 22.834], [0.93, 8.598, 18.626], [1.471, 3.937, 20.379], [8.904, 3.397, 19.67], [3.947, 2.615, 22.351], [10.767, 2.418, 19.903], [3.09, 1.628, 15.263], [2.202, 5.014, 24.371], [3.948, 0.088, 22.549], [9.198, 6.459, 22.852], [2.197, 2.573, 24.305], [7.488, 7.287, 18.88], [0.602, 9.801, 20.261], [9.198, 10.27, 24.368], [10.949, 5.343, 22.559], [7.228, 8.595, 20.367], [10.947, 9.123, 23.947], [3.75, 0.249, 19.934], [9.227, 6.046, 20.769], [5.698, 2.572, 24.306], [10.941, 2.619, 22.353], [0.494, 10.318, 13.943], [5.699, 5.012, 24.37], [2.12, 8.491, 16.972], [10.939, 7.87, 22.366], [9.196, 7.827, 24.327], [3.575, 2.268, 19.041], [7.447, 2.616, 22.352], [0.605, 7.168, 16.571], [9.198, 1.206, 22.837], [7.435, 1.862, 19.962], [5.7, 6.455, 22.848], [7.45, 3.866, 23.94], [3.336, 10.362, 17.921], [1.411, 10.006, 15.737], [6.836, 2.066, 17.955], [0.574, 4.946, 16.868], [3.948, 9.122, 23.944], [7.45, 5.342, 22.557], [2.199, 10.269, 24.365], [0.686, 5.648, 20.048], [5.697, 10.268, 24.366], [2.196, 7.827, 24.319], [9.2, 5.014, 24.372], [7.832, 5.188, 19.482], [4.384, 3.477, 20.361], [7.448, 9.121, 23.946], [2.213, 6.623, 20.789], [2.198, 6.456, 22.848], [7.449, 0.088, 22.552], [3.946, 7.866, 22.363], [4.908, 3.61, 16.87], [0.615, 3.117, 17.918], [3.722, 7.607, 18.077], [9.428, 7.902, 17.9], [1.879, 5.634, 18.292], [3.792, 0.488, 10.955], [5.158, 9.204, 19.913], [2.154, 1.654, 17.21], [3.198, 3.179, 13.994], [6.049, 10.127, 17.442], [10.504, 6.644, 12.014], [0.71, 9.205, 12.323], [3.805, 5.421, 17.303], [7.687, 2.495, 12.02], [6.346, 3.816, 20.09], [8.189, 7.349, 15.861], [10.011, 2.787, 11.957], [7.939, 5.316, 14.904], [7.398, 1.181, 14.115], [2.26, 4.068, 16.07], [8.521, 9.599, 16.894], [4.176, 5.245, 19.425], [9.477, 4.63, 13.163]]}, "run_times": ["melt and quench of 2 cells with the learned potential PET-MAD, 64 runs (166 atoms): 2,033 to 5,588 s each on 4 vCPUs (AMD EPYC, Intel Xeon).", "r²SCAN relaxation, 128 runs (166 atoms): 487 to 14,001 s each on 16 vCPUs (AMD EPYC, Intel Xeon).", "HSE06 single point, 4 runs (166 atoms): 531 to 1,068 s each on 16 vCPUs (AMD EPYC, Intel Xeon)."]}